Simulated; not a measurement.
{"material": "amorphous Ge₂₁Se₄₆S₃₃", "family": "selector and phase-change alloys", "design": {"base": "Se", "second": "Ge", "second_percent": 21, "third": "S", "third_percent": 33, "fourth": null, "fourth_percent": 0}, "nominal_atomic_percent": {"Ge": 21.0, "S": 33.0, "Se": 46.0}, "method": "One cell of this glass, which learned potentials quenched from the melt and DFT then relaxed. One cell's values scatter about the glass's. The melts were cooled under a load, which was chosen to bring six trial glasses near their measured densities. So fast a quench leaves more disorder than a real glass has, and the composition may really crystallise or unmix. VASP then calculated the cells in r²SCAN+rVV10 at one k-point, without spin. A cell counts as relaxed if no force is over 0.15 eV/Å. A learned potential proposes how the ions follow a strain or a field, and directions in which it slides are pinned. That can leave one cell's modulus a fifth too high. The moduli are Voigt's averages, an upper bound. Neighbours are counted within 0.4 Å of the sum of their covalent radii but not across four-membered rings, and their means are over the atoms. The mean bond length averages each kind of bond's median. The formation energy is from the elements' crystals and molecules, whose runs had their own cutoff and k-meshes, with no correction. The electrons' responses are plain r²SCAN's. The spectrum is of independent electrons on a finer mesh, with the empty bands raised by HSE06's shift. Tauc's line is fitted where α is 100,000 to 400,000 per cm. The index is at 1550 nm, from that spectrum alone. The index leaves out the defects' absorption, below the Tauc gap or under 0.25 eV in r²SCAN. A nearly gapless cell's index can be a fifth from the others'.", "check_against_measurements": {"summary": "Against measurements on chalcogenide films and glasses, this method's mean error, and its root-mean-square error in a change, were: density 3% low and 4% (32 cases, and 1 with no value); Young's modulus 14% low and 20% (32 cases); index 7% high and 11% (18 cases); dielectric constant κ 4% high and 24% (8 cases, and 2 with no value); Tauc gap 22% low and 29% (27 cases). Over amorphous materials of all sorts, they were 1% high and 2% for 50 bond lengths, and 1% high and 13% for 53 coordination numbers. Between like materials the Tauc gap did no better than predicting no change. There were too few cases to judge dielectric constant κ. No formation energy or thermal conductivity was compared.", "properties": {"density": {"bar": "met", "least_change_taken_as_resolved": "10%"}, "Young's modulus": {"bar": "missed, with an error in a change of 20%, against a bar of 13% and 44% for predicting no change", "least_change_taken_as_resolved": "22%"}, "refractive index": {"bar": "missed, with an error in a change of 11%, against a bar of 3.5% and 22% for predicting no change", "least_change_taken_as_resolved": "13%"}, "mean bond length": {"bar": "missed, with an error in a change of 2.7% among films, against a bar of 2% and 22% for predicting no change", "least_change_taken_as_resolved": "4%"}, "mean coordination number": {"bar": "missed, with an error in a change of 13% (15% among films), against a bar of 10% and 69% for predicting no change", "least_change_taken_as_resolved": "17%"}}, "failed": {"Tauc gap, between like materials": "an error in a change of 29%, against a bar of 9% and 24% for predicting no change"}}, "atoms_in_the_cell": {"Ge": 21, "S": 33, "Se": 46}, "density_g_per_cm3": 3.486, "youngs_modulus_gpa": 12.453, "mean_coordination": 2.42, "mean_bond_length_angstrom": 2.3, "formation_energy_ev_per_atom": -0.107, "static_dielectric_constant": 7.162, "refractive_index": 2.327, "tauc_gap_ev": 1.86, "bulk_modulus_gpa": 10.325, "shear_modulus_gpa": 4.793, "electronic_dielectric_constant": 5.448, "hse06_gap_between_levels_at_gamma_ev": 1.941, "failures": [], "structure_from_the_learned_potential": {"cubic_cell_side_angstrom": 14.433, "positions_angstrom": {"Ge": [[5.462, 10.006, 12.234], [9.12, 9.498, 6.249], [9.692, 0.287, 5.942], [10.684, 3.09, 4.475], [8.301, 8.425, 2.934], [13.247, 3.191, 10.802], [3.79, 7.361, 14.03], [4.22, 12.845, 9.464], [11.146, 10.156, 3.42], [11.895, 11.539, 11.401], [7.937, 0.481, 13.44], [12.941, 0.33, 10.931], [7.399, 12.834, 6.12], [1.015, 6.872, 1.384], [13.446, 8.973, 10.432], [5.99, 12.819, 14.352], [7.331, 7.085, 14.243], [14.252, 10.26, 2.475], [1.578, 13.251, 10.993], [3.561, 5.518, 7.266], [5.489, 9.878, 1.49]], "S": [[0.274, 4.07, 9.362], [4.498, 11.874, 12.986], [12.471, 11.604, 2.351], [5.7, 12.03, 1.991], [11.191, 4.956, 13.494], [13.694, 5.689, 2.065], [14.179, 1.709, 12.168], [8.812, 13.672, 7.677], [9.326, 4.594, 12.806], [2.72, 6.856, 2.963], [9.336, 2.48, 6.132], [5.443, 6.055, 0.366], [8.11, 12.675, 13.672], [1.815, 0.305, 0.042], [9.565, 8.753, 8.335], [0.721, 7.543, 10.308], [11.768, 1.85, 9.799], [1.992, 9.912, 5.187], [11.554, 13.56, 12.215], [6.782, 5.19, 6.682], [7.691, 2.767, 10.496], [9.139, 10.388, 2.4], [14.274, 13.592, 9.614], [3.953, 3.392, 6.558], [8.881, 6.901, 1.364], [12.049, 8.206, 3.356], [9.579, 3.982, 2.729], [2.602, 5.033, 3.794], [6.074, 8.572, 3.133], [4.183, 3.403, 10.128], [11.892, 0.073, 5.803], [2.015, 6.025, 13.972], [11.552, 11.397, 9.169]], "Se": [[7.096, 9.526, 14.039], [9.614, 1.512, 0.319], [1.469, 6.593, 6.825], [13.096, 4.9, 8.113], [0.183, 0.474, 1.499], [12.0, 1.152, 3.865], [12.605, 5.261, 11.793], [6.529, 12.556, 10.04], [1.775, 1.404, 4.557], [13.675, 3.92, 5.988], [8.31, 6.482, 12.163], [11.346, 8.155, 11.306], [3.86, 1.686, 3.604], [8.894, 7.477, 4.984], [10.436, 10.014, 12.475], [13.279, 2.352, 1.02], [14.292, 9.036, 4.5], [13.263, 10.194, 8.403], [1.644, 11.828, 2.371], [2.27, 2.07, 6.87], [10.844, 10.977, 5.649], [3.753, 3.66, 2.335], [8.442, 13.731, 4.195], [8.376, 0.779, 11.119], [5.278, 6.707, 6.124], [1.016, 12.972, 13.313], [8.229, 2.438, 2.037], [4.168, 5.537, 9.609], [0.048, 8.866, 0.536], [13.999, 10.657, 12.024], [3.848, 12.523, 7.157], [5.927, 2.445, 9.168], [5.318, 14.02, 6.143], [1.682, 8.295, 8.438], [7.617, 5.727, 8.637], [9.75, 6.584, 8.142], [6.954, 10.533, 6.311], [2.606, 11.243, 10.188], [3.289, 9.343, 0.86], [1.723, 12.029, 4.718], [11.875, 5.064, 5.036], [5.721, 0.73, 14.307], [0.09, 3.728, 2.56], [3.35, 0.322, 10.565], [4.152, 8.112, 11.817], [6.52, 10.228, 10.131]]}}, "structure_relaxed_by_dft": {"cubic_cell_side_angstrom": 14.36, "positions_angstrom": {"Ge": [[5.462, 10.209, 12.114], [8.907, 9.317, 6.22], [9.714, 0.196, 5.94], [10.862, 3.035, 4.498], [8.204, 8.333, 2.863], [13.164, 3.13, 10.747], [3.781, 7.447, 13.748], [4.004, 13.112, 9.489], [11.043, 10.01, 3.422], [11.682, 11.386, 11.112], [8.104, 0.41, 13.574], [12.617, 0.299, 10.766], [7.358, 12.735, 6.133], [1.07, 6.875, 1.25], [13.423, 8.884, 10.288], [5.961, 12.827, 14.294], [7.303, 7.117, 14.054], [14.154, 10.19, 2.499], [1.311, 13.192, 10.967], [3.703, 5.431, 7.258], [5.445, 9.859, 1.415]], "S": [[0.404, 3.931, 9.395], [4.374, 11.954, 12.979], [12.37, 11.549, 2.463], [5.696, 11.994, 2.002], [11.16, 4.985, 13.311], [13.716, 5.67, 1.98], [13.783, 1.554, 12.201], [8.783, 13.549, 7.697], [9.341, 4.724, 12.472], [2.794, 6.903, 2.801], [9.403, 2.419, 6.062], [5.395, 6.074, 0.141], [8.002, 12.516, 13.43], [1.739, 0.233, 14.348], [9.13, 8.497, 8.318], [0.824, 7.498, 10.219], [11.66, 1.943, 9.584], [2.091, 9.836, 5.116], [11.116, 13.411, 11.868], [6.881, 4.797, 6.552], [6.914, 2.963, 11.522], [9.036, 10.31, 2.387], [13.977, 13.454, 9.505], [3.97, 3.214, 6.777], [8.804, 6.811, 1.283], [11.943, 8.088, 3.275], [9.911, 3.867, 2.624], [2.712, 5.128, 3.745], [5.97, 8.455, 3.013], [3.899, 3.538, 10.272], [11.91, 14.275, 5.84], [1.992, 6.121, 13.669], [11.448, 11.132, 8.88]], "Se": [[7.088, 9.565, 13.92], [9.685, 0.724, 0.958], [1.627, 6.514, 6.765], [13.251, 4.76, 8.005], [0.197, 0.42, 1.54], [12.095, 1.03, 3.916], [12.674, 5.25, 11.699], [6.306, 13.057, 10.136], [1.825, 1.373, 4.481], [13.929, 3.878, 5.849], [8.303, 6.647, 11.96], [11.314, 7.994, 11.068], [3.942, 1.774, 3.683], [8.749, 7.321, 4.909], [10.222, 9.844, 12.133], [13.23, 2.328, 1.138], [14.354, 8.999, 4.533], [13.273, 10.031, 8.224], [1.621, 11.755, 2.304], [2.05, 2.214, 6.856], [10.671, 10.77, 5.676], [3.804, 3.696, 2.33], [8.432, 13.585, 4.197], [8.575, 1.56, 11.513], [5.524, 6.502, 6.145], [0.791, 12.855, 13.275], [8.425, 2.351, 2.138], [4.231, 5.601, 9.613], [14.353, 8.858, 0.502], [13.781, 10.603, 11.912], [3.744, 12.713, 7.172], [5.679, 2.402, 9.702], [5.35, 14.045, 6.129], [1.798, 8.245, 8.359], [7.851, 5.129, 8.497], [9.765, 6.409, 8.038], [6.78, 10.453, 6.293], [2.537, 11.331, 10.114], [3.24, 9.366, 0.731], [1.854, 11.956, 4.661], [12.02, 5.033, 5.057], [5.865, 0.824, 14.312], [0.221, 3.729, 2.551], [2.933, 0.524, 10.667], [4.262, 8.27, 11.561], [6.533, 10.744, 10.06]]}}, "run_times": ["melt and quench on a learned NEP in LAMMPS, and an anneal on PET-MAD-S 1.6, 6 runs (100 atoms): 739 to 823 s each on 4 vCPUs (Intel Xeon).", "r²SCAN+rVV10 relaxation in VASP, 6 runs (100 atoms): 547 to 1,939 s each on 16 vCPUs (AMD EPYC).", "r²SCAN response to a field in VASP, 4 runs (100 atoms): 1,696 to 2,679 s each on 16 vCPUs (AMD EPYC).", "r²SCAN+rVV10 force constants in VASP, 4 runs (100 atoms): 680 to 751 s each on 16 vCPUs (AMD EPYC).", "r²SCAN+rVV10 elastic constants in VASP, 6 runs (100 atoms): 1,121 to 1,909 s each on 16 vCPUs (AMD EPYC, Intel Xeon).", "HSE06 levels in VASP, 4 runs (100 atoms): 181 to 259 s each on 16 vCPUs (AMD EPYC, Intel Xeon).", "r²SCAN optical spectrum in VASP, 4 runs (100 atoms): 698 to 870 s each on 16 vCPUs (AMD EPYC)."]}